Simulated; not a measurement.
{"formula": "CaCu2Al4", "space_group": "Pnma", "property": "relaxed structure and formation energy", "method": {"name": "r²SCAN", "program": "dft", "known_error": "On alloys and other crystals with few anions or none in our tests, it missed measured formation enthalpies by 0.05 eV per atom and volumes by 1.5% on average. Its competing phases and elements may have used any of our builds. Put on one zero, their energies agreed within 0.13 meV per atom in nine of ten, but about one magnetic run in fifty ended in another state."}, "notes": ["A learned potential took the relaxation's first steps, and DFT finished it. No distortion of lower symmetry was looked for, except any that an order of spins or orbitals brings, so the crystal may be unstable against one.", "The hull is built from a list of measured and predicted phases of these elements, in the same method. Most of those were relaxed by a learned potential and then loosely by DFT, which in a few left the potential's cell as it was.", "In our tests the cohesive energies of 22 transition metals missed by 0.4 eV per atom on average, and a compound carries its elements' errors in proportion.", "The states at the Fermi level are averaged over about 0.1 eV.", "A label such as Cu1 counts that element's sites, in the structure's order.", "The formation energy is relative to fcc Ca, fcc Cu and fcc Al.", "Our list of phases has no other structure of this formula, so none was compared."], "values": {"formation_energy_eV_per_atom": -0.305, "energy_above_hull_meV_per_atom": 33, "cohesive_energy_eV_per_atom": 3.77, "band_gap_eV": 0.0, "states_at_fermi_level_per_eV_per_atom": 0.32, "unenhanced_sommerfeld_coefficient_mJ_per_K2_per_mol_of_atoms": 0.75, "density_g_per_cm3": 3.76, "volume_Å3_per_atom": 17.35, "magnetic_order": "none", "dimensions_of_bonding": 3, "is_polar": false, "nearest_neighbours_Å": {"Cu–Al": 2.42, "Ca–Cu": 3.16}, "neighbours": {"Ca": "5 Cu (2 at 3.16, 2 at 3.31 and 1 at 3.64 Å) and 11 Al at 3.20 to 3.64 Å", "Cu1": "7 Al at 2.42 to 2.58 Å and 2 Ca at 3.16 Å", "Cu2": "7 Al at 2.44 to 2.74 Å, 3 Ca (2 at 3.31 and 1 at 3.64 Å) and 2 Cu at 3.38 Å", "Al1": "4 Cu (1 at 2.42, 2 at 2.55 and 1 at 2.59 Å), 7 Al at 2.74 to 3.06 Å and 2 Ca at 3.48 and 3.64 Å", "Al2": "3 Cu (1 at 2.45 and 2 at 2.51 Å), 6 Al at 2.69 to 3.06 Å and 3 Ca (2 at 3.24 and 1 at 3.42 Å)", "Al3": "4 Cu (1 at 2.46, 1 at 2.57 and 2 at 2.58 Å), 5 Al (1 at 2.69, 2 at 2.83 and 2 at 2.87 Å) and 3 Ca (2 at 3.31 and 1 at 3.46 Å)", "Al4": "3 Cu (2 at 2.44 and 1 at 2.74 Å, the nearest two 112° apart), 4 Al (3 at 2.74 and 1 at 2.78 Å) and 3 Ca (1 at 3.20 and 2 at 3.21 Å)"}, "lowest_mixture_of_other_formulas": [{"formula": "CaCu2Al5", "space_group": "Immm", "share_of_atoms": 0.571, "formation_energy_eV_per_atom": -0.323, "structure_is_from": "Alexandria"}, {"formula": "CaCu2Al3", "space_group": "P6/mmm", "share_of_atoms": 0.429, "formation_energy_eV_per_atom": -0.358, "structure_is_from": "Alexandria"}], "energy_above_that_mixture_meV_per_atom": 33}, "structure": {"cell": {"a": 16.91, "b": 4.057, "c": 7.081}, "sites": [["Ca", "4c", 0.1173, 0.25, 0.0159], ["Cu", "4c", 0.24, 0.25, 0.5327], ["Cu", "4c", 0.4602, 0.25, 0.835], ["Al", "4c", 0.0975, 0.25, 0.5045], ["Al", "4c", 0.3007, 0.25, 0.2183], ["Al", "4c", 0.3083, 0.25, 0.839], ["Al", "4c", 0.463, 0.25, 0.2219]], "relaxed_in": "r²SCAN", "before_relaxation": {"source": "a calculated one from the Alexandria database", "space_group": "Pnma", "cell": {"a": 16.987, "b": 4.083, "c": 7.14}, "sites": [["Ca", "4c", 0.1179, 0.25, 0.0162], ["Cu", "4c", 0.2392, 0.25, 0.5333], ["Cu", "4c", 0.4602, 0.25, 0.8278], ["Al", "4c", 0.0959, 0.25, 0.5041], ["Al", "4c", 0.3013, 0.25, 0.2196], ["Al", "4c", 0.3088, 0.25, 0.8386], ["Al", "4c", 0.4624, 0.25, 0.2283]]}}, "notes_on_the_results": {"notes": ["No moments survive from a start with parallel spins."]}, "run_times": {"relaxation_and_ground_state": ["The learned potential PET-MAD, first guess at the structure, which DFT may not use (28 atoms): 15 s on 4 vCPUs (Intel Xeon).", "r²SCAN single point (28 atoms, 24 k-points, spin-polarised): 32 s on 4 vCPUs (Intel Xeon).", "r²SCAN single point, 3 runs (28 atoms): from 9 s (80 k-points, light settings) to 23 s (180 k-points) on 16 vCPUs, summing to 51 s.", "r²SCAN relaxation (28 atoms, 100 k-points, 5 steps): 23 s on 16 vCPUs (AMD EPYC).", "r²SCAN single point with band energies (28 atoms, 100 k-points, bands at 118 k-points): 36 s on 16 vCPUs (AMD EPYC).", "Together these used 32 vCPU-minutes."]}}